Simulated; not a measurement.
{"series": "Ions by the loss of NH3 from MF2(NH3), in the gas", "what_changes": "the central atom, M", "about": "These values are gathered from the members' own records, and the series may have further members that aren't given here. A pair of members is compared in the methods that have both. The methods disagree on it if two put it in opposite orders, each by more than any stated margin, and it's otherwise too close to tell if one is within that margin. Signs are counted likewise. A percentage is null where the mean size is within the margin. Agreement between methods doesn't show that they're right.", "quantities": [{"quantity": "the threshold at 0 K of dissociative ionisation, in eV", "methods_and_checks": ["A threshold is the least energy that an electron has to bring for the parts at rest, with no barrier or resonance calculated, and a negative one means that the step gives out energy. Single points in PySCF, in a triple-zeta basis with diffuse functions (quadruple zeta for CCSD(T)), on ωB97X-D3(BJ) structures, with a shared spin–orbit shift and, unless the value is vertical, zero-point energy. A member may never have been made. Each ion has the lowest form that any start reached. Other isomers weren't searched for, and may lie lower. The check that follows covers only the members that are marked as within it. On 16 measured thresholds of dissociative ionisation (of halomethanes, three hydrides and three carbonyls), ωB97M-V is off by a mean of 0.25 eV (2.1%), which passes the limit of 3% that was set beforehand, as do its trends."], "members": [{"member": "e⁻ + TiF2(NH3) → TiF2⁺ + NH3 + 2 e⁻", "ωB97M-V": 9.05, "PBE0-D3(BJ)": 9.13, "r²SCAN-D4": 9.05, "B2GP-PLYP-D3(BJ)": 9.1, "CCSD(T)": 9.13}, {"member": "e⁻ + HfF2(NH3) → HfF2⁺ + NH3 + 2 e⁻", "ωB97M-V": 8.63, "PBE0-D3(BJ)": 8.46, "r²SCAN-D4": 8.46, "B2GP-PLYP-D3(BJ)": 8.6, "CCSD(T)": 8.71}, {"member": "e⁻ + SiF2(NH3) → SiF2⁺ + NH3 + 2 e⁻", "ωB97M-V": 11.41, "PBE0-D3(BJ)": 11.34, "r²SCAN-D4": 11.18, "B2GP-PLYP-D3(BJ)": 11.27, "CCSD(T)": 11.38}], "agreement": {"margin": 0.05, "all methods": {"on_each_member's_sign": {"agree": 3, "disagree": 0}, "on_each_pair's_order": {"agree": 3, "disagree": 0}}, "PBE0-D3(BJ) against ωB97M-V": {"on_each_member's_sign": {"agree": 3, "disagree": 0}, "on_each_pair's_order": {"agree": 3, "disagree": 0}, "mean_difference": -0.0533, "mean_absolute_difference_as_percent_of_the_mean_size": 1.1, "mean_absolute_difference_in_changes_between_members_as_percent_of_their_mean_size": 9.0}, "r²SCAN-D4 against ωB97M-V": {"on_each_member's_sign": {"agree": 3, "disagree": 0}, "on_each_pair's_order": {"agree": 3, "disagree": 0}, "mean_difference": -0.133, "mean_absolute_difference_as_percent_of_the_mean_size": 1.4, "mean_absolute_difference_in_changes_between_members_as_percent_of_their_mean_size": 8.3}, "B2GP-PLYP-D3(BJ) against ωB97M-V": {"on_each_member's_sign": {"agree": 3, "disagree": 0}, "on_each_pair's_order": {"agree": 3, "disagree": 0}, "mean_difference": -0.04, "mean_absolute_difference_as_percent_of_the_mean_size": 0.8, "mean_absolute_difference_in_changes_between_members_as_percent_of_their_mean_size": 6.8}, "CCSD(T) against ωB97M-V": {"on_each_member's_sign": {"agree": 3, "disagree": 0}, "on_each_pair's_order": {"agree": 3, "disagree": 0}, "mean_difference": 0.0433, "mean_absolute_difference_as_percent_of_the_mean_size": 0.7, "mean_absolute_difference_in_changes_between_members_as_percent_of_their_mean_size": 4.0}}}, {"quantity": "the threshold at 0 K of dissociative attachment, with the electron on what remains, in eV", "methods_and_checks": ["A threshold is the least energy that an electron has to bring for the parts at rest, with no barrier or resonance calculated, and a negative one means that the step gives out energy. Single points in PySCF, in a triple-zeta basis with diffuse functions (quadruple zeta for CCSD(T)), on ωB97X-D3(BJ) structures, with a shared spin–orbit shift and, unless the value is vertical, zero-point energy. A member may never have been made. Each ion has the lowest form that any start reached. Other isomers weren't searched for, and may lie lower. Thresholds of attachment aren't checked against measurements."], "members": [{"member": "e⁻ + TiF2(NH3) → TiF2⁻ + NH3", "ωB97M-V": 0.13, "PBE0-D3(BJ)": 0.39, "r²SCAN-D4": 0.35, "B2GP-PLYP-D3(BJ)": 0.22, "CCSD(T)": 0.15}, {"member": "e⁻ + HfF2(NH3) → HfF2⁻ + NH3", "ωB97M-V": 0.06, "PBE0-D3(BJ)": 0.02, "r²SCAN-D4": 0.13, "B2GP-PLYP-D3(BJ)": 0.09, "CCSD(T)": 0.08}, {"member": "e⁻ + SiF2(NH3) → SiF2⁻ + NH3", "ωB97M-V": 0.42, "PBE0-D3(BJ)": 0.27, "r²SCAN-D4": 0.23, "B2GP-PLYP-D3(BJ)": 0.37, "CCSD(T)": 0.37}], "agreement": {"margin": 0.05, "all methods": {"on_each_member's_sign": {"agree": 2, "disagree": 0, "too_close_to_tell": 1}, "on_each_pair's_order": {"agree": 2, "disagree": 1}}, "PBE0-D3(BJ) against ωB97M-V": {"on_each_member's_sign": {"agree": 2, "disagree": 0, "too_close_to_tell": 1}, "on_each_pair's_order": {"agree": 2, "disagree": 1}, "mean_difference": 0.0233, "mean_absolute_difference_as_percent_of_the_mean_size": 73.8, "mean_absolute_difference_in_changes_between_members_as_percent_of_their_mean_size": 113.9}, "r²SCAN-D4 against ωB97M-V": {"on_each_member's_sign": {"agree": 3, "disagree": 0}, "on_each_pair's_order": {"agree": 2, "disagree": 1}, "mean_difference": 0.0333, "mean_absolute_difference_as_percent_of_the_mean_size": 78.7, "mean_absolute_difference_in_changes_between_members_as_percent_of_their_mean_size": 113.9}, "B2GP-PLYP-D3(BJ) against ωB97M-V": {"on_each_member's_sign": {"agree": 3, "disagree": 0}, "on_each_pair's_order": {"agree": 3, "disagree": 0}, "mean_difference": 0.0233, "mean_absolute_difference_as_percent_of_the_mean_size": 27.9, "mean_absolute_difference_in_changes_between_members_as_percent_of_their_mean_size": 38.9}, "CCSD(T) against ωB97M-V": {"on_each_member's_sign": {"agree": 3, "disagree": 0}, "on_each_pair's_order": {"agree": 3, "disagree": 0}, "mean_difference": -0.00333, "mean_absolute_difference_as_percent_of_the_mean_size": 14.8, "mean_absolute_difference_in_changes_between_members_as_percent_of_their_mean_size": 19.4}}}]}